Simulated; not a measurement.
{"material": "amorphous Al₀.₉Ti₀.₁O₁.₅₅ on 4H-SiC", "family": "amorphous insulators on GaN and silicon carbide", "design": {"channel": "4H-SiC", "host": "Al", "guest": "Ti", "share": 0.1, "nitrogen": 0}, "what": "one cell of amorphous Al₀.₉Ti₀.₁O₁.₅₅", "formula": "Al44Ti5O76", "method": "Quenched from the melt with the learned potential PET-MAD, which also gave the vibrations, and relaxed with its cell in r²SCAN (our DFT code). The gap with vibrations is from one snapshot, so its difference from the gap at rest is noisy. A gap is at Γ. It passes over one filled level for every 20 anions, and up to as many empty ones that are spread over fewer than ten atoms. The number of empty levels that are passed over is 4 in r²SCAN, 4 in HSE06, and in dielectric-dependent PBE0 4 at rest and 2 in the snapshot. So those four gaps may not all end on the same level. With 2 empty levels passed over in each, and the same filled ones, the gaps would be 3.82, 5.16, 7.15 and 7.20 eV. Our DFT code is version 0.2.0, and VASP is version 6.6.1, in our patched build r10. PET-MAD gives forces in two ways, as the gradient of its energy and by a quicker direct prediction, which needn't agree with it. This cell was quenched with the gradient, and the glasses in the method's own check against measurements with the direct forces. The optical permittivity is from r²SCAN in VASP.", "check_against_measurements": {"summary": "Barriers for holes were compared with 18 photoemission values from three groups, mostly of simple oxides on GaN. A change of insulator within one group's values was 0.63 eV off, against 1.03 eV for predicting no change, but among the metal oxides alone it was hardly better than predicting no change. Barriers for electrons failed the same check (1.6 eV off, no better than no change), and oxynitrides, the interface's own dipole and the other properties are unchecked.", "properties": {"barrier for holes": {"bar": "missed, with an error in a change of 0.63 eV, where 0.5 was allowed and predicting no change gives 1.03", "least_change_taken_as_resolved": "0.65 eV"}}, "failed": {"barrier for electrons": "an error in a change of 1.63 eV, against a bar of 0.50 and 1.60 for predicting no change"}}, "known_limit": "Against 12 measured cases on GaN and SiC, ten of this method's conduction edges were within about 0.8 eV, as often high as low. MgO's was about 3 eV too low, and that of an oxide of Al and Ti 1.5 eV too high. So a change in the barrier for electrons between insulators was no better than predicting none.", "caveats": ["By our own rule, a cell is partly crystallised if its cations' strongest Bragg peak is over half a perfect crystal's. Glassy ones have 0.15 to 0.4 of it, and some lie between.", "The hybrid's gaps of these glasses can miss those of real films by about 2 eV either way. Silica's is 9.9 eV against a measured 8.9 (Afanas'ev and Stesmans, 2000), and MgO's barriers on GaN are 2.3 eV for holes and 0.1 for electrons, against a measured 1.2 and 2.8 (Supardan and colleagues, 2019)."], "quench_ps": 13.8, "partly_crystallised": false, "density_g_cm3": 2.827, "optical_permittivity_zz": 2.746, "gap_ev": {"r2scan": 4.221, "hse06": 5.47, "dielectric_dependent_pbe0": 7.384, "dielectric_dependent_pbe0_with_vibrations": 7.196}, "cations": {"Al": {"anions_around": 4.295, "median_bond_angstrom": 1.787}, "Ti": {"anions_around": 5.0, "median_bond_angstrom": 1.928}}, "largest_force_left_ev_angstrom": 0.024, "structure_from_learned_potential": {"lattice_angstrom": [[11.621, 0.0, 0.0], [0.0, 11.621, 0.0], [0.0, 0.0, 11.621]], "sites_fractional": [["Al", 0.9604, 0.0645, 0.2251], ["O", 0.435, 0.5829, 0.1965], ["O", 0.7562, 0.868, 0.7257], ["O", 0.6378, 0.9657, 0.2875], ["Al", 0.6923, 0.4436, 0.4047], ["O", 0.1082, 0.1568, 0.5522], ["O", 0.7047, 0.6462, 0.8059], ["Al", 0.5176, 0.6205, 0.3184], ["O", 0.3189, 0.1767, 0.0548], ["Ti", 0.6758, 0.1006, 0.1942], ["Al", 0.8133, 0.9811, 0.0041], ["O", 0.8814, 0.0958, 0.9325], ["O", 0.1119, 0.5718, 0.3702], ["Al", 0.97, 0.5697, 0.8575], ["O", 0.4728, 0.0071, 0.496], ["Al", 0.9568, 0.074, 0.8021], ["O", 0.9429, 0.7136, 0.8141], ["O", 0.522, 0.3629, 0.1741], ["O", 0.5442, 0.8203, 0.8521], ["O", 0.0817, 0.9824, 0.2839], ["O", 0.4924, 0.7899, 0.0854], ["Al", 0.4234, 0.3411, 0.4571], ["O", 0.4718, 0.6465, 0.7002], ["Ti", 0.1616, 0.7025, 0.0788], ["O", 0.8231, 0.0389, 0.1443], ["Al", 0.2054, 0.4787, 0.715], ["O", 0.3237, 0.4795, 0.8163], ["O", 0.7239, 0.1791, 0.3169], ["Al", 0.3831, 0.0439, 0.0648], ["O", 0.1992, 0.7698, 0.2285], ["Al", 0.1803, 0.2524, 0.8], ["Al", 0.8108, 0.7223, 0.7398], ["O", 0.3872, 0.8823, 0.3041], ["Al", 0.579, 0.0627, 0.577], ["Al", 0.0004, 0.8328, 0.886], ["O", 0.7515, 0.3195, 0.7287], ["Al", 0.2327, 0.9181, 0.2753], ["Al", 0.0755, 0.3078, 0.2809], ["O", 0.0014, 0.4343, 0.2349], ["O", 0.5902, 0.4521, 0.7613], ["Al", 0.6355, 0.9278, 0.7986], ["Al", 0.9589, 0.4902, 0.3804], ["Al", 0.2267, 0.4955, 0.9545], ["O", 0.7671, 0.7281, 0.1636], ["O", 0.2373, 0.969, 0.4322], ["Al", 0.3933, 0.4314, 0.1963], ["O", 0.0555, 0.1787, 0.8421], ["Al", 0.9846, 0.2022, 0.9841], ["O", 0.0311, 0.7899, 0.406], ["Al", 0.5211, 0.8729, 0.2295], ["O", 0.0089, 0.6964, 0.1655], ["O", 0.6997, 0.4059, 0.9704], ["O", 0.1193, 0.5418, 0.0553], ["O", 0.0491, 0.1167, 0.0949], ["Ti", 0.2538, 0.1033, 0.5317], ["O", 0.7126, 0.9959, 0.5333], ["Al", 0.8526, 0.5121, 0.617], ["O", 0.6582, 0.5607, 0.3223], ["Al", 0.7345, 0.6946, 0.3032], ["O", 0.4808, 0.3315, 0.9345], ["O", 0.3222, 0.1974, 0.8266], ["O", 0.3501, 0.783, 0.5387], ["Al", 0.9871, 0.4693, 0.0864], ["O", 0.0014, 0.938, 0.7857], ["Al", 0.7457, 0.9471, 0.3904], ["O", 0.4471, 0.3749, 0.6075], ["Al", 0.3946, 0.0667, 0.786], ["Al", 0.8456, 0.2425, 0.3775], ["O", 0.7173, 0.4711, 0.5564], ["O", 0.1423, 0.3415, 0.6793], ["O", 0.8906, 0.8484, 0.9953], ["O", 0.3373, 0.4236, 0.3516], ["O", 0.3219, 0.424, 0.0625], ["O", 0.2643, 0.001, 0.1506], ["O", 0.2485, 0.5306, 0.5742], ["O", 0.5148, 0.9956, 0.1214], ["O", 0.4166, 0.9945, 0.9241], ["O", 0.9099, 0.5789, 0.001], ["O", 0.9624, 0.3418, 0.0164], ["O", 0.891, 0.238, 0.5262], ["O", 0.8842, 0.0053, 0.3571], ["Ti", 0.6002, 0.3664, 0.619], ["Al", 0.7872, 0.2131, 0.635], ["O", 0.3051, 0.0445, 0.667], ["Al", 0.8289, 0.9583, 0.6262], ["Al", 0.2116, 0.4766, 0.4295], ["Al", 0.8838, 0.7131, 0.0799], ["O", 0.8562, 0.6676, 0.6043], ["O", 0.8828, 0.6223, 0.3745], ["O", 0.6737, 0.961, 0.9449], ["Al", 0.4375, 0.65, 0.058], ["Al", 0.7322, 0.4346, 0.8304], ["O", 0.8682, 0.4964, 0.7706], ["O", 0.6412, 0.1893, 0.0775], ["O", 0.3408, 0.2166, 0.475], ["O", 0.5799, 0.7538, 0.3018], ["O", 0.2944, 0.6467, 0.0081], ["O", 0.6401, 0.2027, 0.588], ["O", 0.4575, 0.5918, 0.4511], ["O", 0.8278, 0.3917, 0.3644], ["O", 0.9646, 0.2047, 0.2922], ["Al", 0.4706, 0.46, 0.853], ["Al", 0.0108, 0.9396, 0.417], ["O", 0.1927, 0.3413, 0.9215], ["O", 0.5048, 0.5889, 0.9343], ["Al", 0.5944, 0.3312, 0.0455], ["O", 0.1973, 0.2514, 0.2288], ["Al", 0.8989, 0.7432, 0.4763], ["O", 0.5468, 0.0319, 0.7285], ["Al", 0.5599, 0.6738, 0.8179], ["Al", 0.1946, 0.1383, 0.1385], ["Al", 0.3786, 0.9025, 0.4552], ["Al", 0.3352, 0.2948, 0.9655], ["O", 0.8488, 0.0901, 0.6974], ["O", 0.1152, 0.5405, 0.8234], ["O", 0.1175, 0.7965, 0.9698], ["O", 0.9683, 0.4533, 0.5418], ["O", 0.5727, 0.359, 0.4363], ["Al", 0.5316, 0.9, 0.9871], ["O", 0.7738, 0.8008, 0.4096], ["Ti", 0.385, 0.6405, 0.5752], ["O", 0.1111, 0.3568, 0.4229], ["Al", 0.0784, 0.6998, 0.2994], ["Al", 0.0448, 0.3016, 0.5535], ["O", 0.9351, 0.8945, 0.5481]]}, "structure_after_r2scan": {"lattice_angstrom": [[11.093, -0.031, -0.16], [-0.031, 12.103, 0.094], [-0.16, 0.094, 11.564]], "sites_fractional": [["Al", 0.9652, 0.067, 0.2333], ["O", 0.4382, 0.5823, 0.1944], ["O", 0.7604, 0.8718, 0.7246], ["O", 0.636, 0.9659, 0.2972], ["Al", 0.6868, 0.4472, 0.4038], ["O", 0.1035, 0.178, 0.5726], ["O", 0.701, 0.6616, 0.7927], ["Al", 0.5055, 0.6303, 0.3232], ["O", 0.3335, 0.1836, 0.065], ["Ti", 0.6721, 0.0936, 0.1961], ["Al", 0.8183, 0.9752, 0.0077], ["O", 0.8824, 0.089, 0.933], ["O", 0.1204, 0.5702, 0.3596], ["Al", 0.9666, 0.5741, 0.8557], ["O", 0.4568, 0.0026, 0.5025], ["Al", 0.9657, 0.0713, 0.806], ["O", 0.9462, 0.7143, 0.8112], ["O", 0.5459, 0.3753, 0.1828], ["O", 0.5344, 0.8217, 0.8505], ["O", 0.0899, 0.9715, 0.269], ["O", 0.4788, 0.7917, 0.0861], ["Al", 0.4216, 0.3271, 0.4532], ["O", 0.4597, 0.6503, 0.6971], ["Ti", 0.1597, 0.6878, 0.0728], ["O", 0.8242, 0.0323, 0.1484], ["Al", 0.207, 0.4815, 0.7184], ["O", 0.331, 0.4788, 0.8201], ["O", 0.7219, 0.1738, 0.3154], ["Al", 0.3917, 0.0531, 0.0565], ["O", 0.2003, 0.7586, 0.2148], ["Al", 0.1844, 0.2571, 0.8002], ["Al", 0.8114, 0.7303, 0.7278], ["O", 0.3658, 0.8968, 0.3079], ["Al", 0.5773, 0.0581, 0.5742], ["Al", 0.002, 0.8301, 0.8854], ["O", 0.7576, 0.3042, 0.7323], ["Al", 0.2241, 0.9035, 0.2293], ["Al", 0.0809, 0.3068, 0.2826], ["O", 0.0028, 0.4285, 0.23], ["O", 0.5993, 0.4459, 0.7616], ["Al", 0.6348, 0.9239, 0.7987], ["Al", 0.9642, 0.4909, 0.3744], ["Al", 0.2288, 0.4911, 0.9553], ["O", 0.75, 0.7154, 0.1554], ["O", 0.1964, 0.9777, 0.4673], ["Al", 0.4072, 0.4345, 0.199], ["O", 0.0615, 0.1775, 0.8474], ["Al", 0.9824, 0.2015, 0.9842], ["O", 0.0461, 0.7887, 0.4017], ["Al", 0.5123, 0.8788, 0.2381], ["O", 0.0018, 0.6892, 0.1565], ["O", 0.7184, 0.3951, 0.9753], ["O", 0.1134, 0.5338, 0.0506], ["O", 0.0482, 0.1238, 0.1006], ["Ti", 0.2423, 0.1119, 0.5448], ["O", 0.7171, 0.9931, 0.5333], ["Al", 0.8521, 0.5194, 0.615], ["O", 0.6515, 0.5731, 0.3413], ["Al", 0.7314, 0.698, 0.3013], ["O", 0.4902, 0.3409, 0.9432], ["O", 0.3331, 0.2038, 0.8327], ["O", 0.3223, 0.7916, 0.539], ["Al", 0.9774, 0.4608, 0.0801], ["O", 0.0025, 0.9378, 0.7894], ["Al", 0.758, 0.9456, 0.3943], ["O", 0.4422, 0.3646, 0.6041], ["Al", 0.4011, 0.0765, 0.7893], ["Al", 0.8405, 0.2521, 0.3733], ["O", 0.7147, 0.4682, 0.557], ["O", 0.1406, 0.3512, 0.6851], ["O", 0.8884, 0.8423, 0.9945], ["O", 0.3437, 0.419, 0.3499], ["O", 0.3247, 0.4195, 0.0696], ["O", 0.2621, 0.0018, 0.1237], ["O", 0.2407, 0.5348, 0.5771], ["O", 0.5167, 0.9887, 0.1233], ["O", 0.4198, 0.9994, 0.9214], ["O", 0.8978, 0.5749, 0.995], ["O", 0.959, 0.3364, 0.0115], ["O", 0.8863, 0.2517, 0.5234], ["O", 0.9029, 0.0042, 0.3671], ["Ti", 0.601, 0.359, 0.6204], ["Al", 0.7902, 0.2064, 0.6329], ["O", 0.2962, 0.0541, 0.68], ["Al", 0.8439, 0.9574, 0.6287], ["Al", 0.2222, 0.4822, 0.4284], ["Al", 0.87, 0.7045, 0.0705], ["O", 0.8584, 0.6682, 0.5978], ["O", 0.8966, 0.6281, 0.365], ["O", 0.6728, 0.9542, 0.9468], ["Al", 0.4435, 0.6509, 0.0568], ["Al", 0.7446, 0.4122, 0.8316], ["O", 0.8657, 0.4953, 0.768], ["O", 0.6282, 0.1853, 0.0822], ["O", 0.3401, 0.2071, 0.4713], ["O", 0.5688, 0.7588, 0.305], ["O", 0.2958, 0.6334, 0.0021], ["O", 0.6355, 0.1959, 0.5866], ["O", 0.4215, 0.6048, 0.4428], ["O", 0.8238, 0.3971, 0.3565], ["O", 0.9647, 0.2061, 0.2958], ["Al", 0.484, 0.4641, 0.8601], ["Al", 0.0417, 0.9341, 0.4227], ["O", 0.1952, 0.3424, 0.9211], ["O", 0.5157, 0.593, 0.9348], ["Al", 0.6077, 0.3298, 0.0547], ["O", 0.2046, 0.2397, 0.2419], ["Al", 0.9101, 0.7462, 0.4742], ["O", 0.5508, 0.0315, 0.7285], ["Al", 0.5533, 0.682, 0.8151], ["Al", 0.2018, 0.1399, 0.1421], ["Al", 0.3456, 0.9127, 0.461], ["Al", 0.3417, 0.2985, 0.9723], ["O", 0.8624, 0.0887, 0.69], ["O", 0.1159, 0.542, 0.8236], ["O", 0.1256, 0.7904, 0.9685], ["O", 0.9689, 0.4617, 0.5384], ["O", 0.5752, 0.3529, 0.4366], ["Al", 0.5257, 0.8952, 0.9873], ["O", 0.7815, 0.8021, 0.3997], ["Ti", 0.3631, 0.6549, 0.5734], ["O", 0.1136, 0.3648, 0.4235], ["Al", 0.0667, 0.6927, 0.2958], ["Al", 0.0424, 0.3171, 0.5566], ["O", 0.9446, 0.8842, 0.5498]]}, "run_times": ["r²SCAN and HSE06 on the channel's crystal in our DFT code (8 atoms): 8 s on 16 vCPUs (Intel Xeon).", "melt and quench of the insulator on the channel with PET-MAD, 10 runs (292 atoms): 1,363 to 2,437 s each on 16 vCPUs (AMD EPYC).", "r²SCAN relaxation of the stack in our DFT code, 10 runs (388 atoms): 156 to 417 s each on 16 vCPUs (AMD EPYC, Intel Xeon).", "melt, quench and vibrations of the glass with PET-MAD, on its energy's gradient, 6 runs (125 atoms): 5,654 to 5,824 s each on 4 vCPUs (AMD EPYC).", "r²SCAN relaxation of the glass in our DFT code, 6 runs (125 atoms): 121 to 263 s each on 16 vCPUs (AMD EPYC, Intel Xeon).", "levels of the glass in our DFT code, once with HSE06 and twice with dielectric-dependent PBE0, 6 runs (125 atoms): 168 to 220 s each on 16 vCPUs (AMD EPYC)."]}